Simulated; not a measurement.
{"formula": "TiPt3", "space_group": "Pm-3m", "property": "dilute substitutional solute", "of": {"solute": "Si"}, "method": {"name": "r²SCAN supercell, relaxed in a fixed cell and corrected for its strain", "program": "dft", "known_error": "In pure non-magnetic metals, plain r²SCAN missed 22 measured heats of solution by 0.13 eV on average and up to 0.5, 32 changes of volume by 0.6 Å³ and up to 3.8, with transition metals' the worst, and 18 bindings with a vacancy by 0.07 eV and up to 0.2, and all three heats at saturation were 0.3 to 0.7 eV too high; no compound was checked."}, "notes": ["One atom of Si took the place of one of Ti or Pt in a supercell of 48 atoms that repeats every 9.6 Å, and the atoms were relaxed in the fixed cell. Each of two unlike sites was calculated.", "The values leave out spin–orbit coupling."], "structure": {"cell": {"a": 3.921}, "sites": [["Ti", "1a", 0, 0, 0], ["Pt", "3c", 0, 0.5, 0.5]], "relaxed_in": "r²SCAN", "starting_structure": "a measured one from the Crystallography Open Database"}, "values": {"replaces": "Ti", "heat_of_solution_from_its_element_eV": -0.74, "chemical_potential_of_the_replaced_atom_for_that_heat_from_its_element_eV": -3.2, "heat_of_solution_at_saturation_eV": 1.59, "change_of_volume_Å3_per_solute_atom": -1.7, "strongest_binding_with_a_neighbouring_vacancy_eV": 0.1, "that_vacancy_is_of": "Ti"}, "ground_state": {"method": "r²SCAN", "program": "dft", "energy_above_hull_meV_per_atom": 0, "magnetic_order": "none"}, "notes_on_the_results": {"notes": ["Its heat of solution on Ti is −0.74 eV, counted from Si (space group Fd-3m), so dissolving it gives off heat. That is for the growth of the host that favours the solute most, with a chemical potential, counted from the element at 0 K, of −3.20 eV for Ti, in equilibrium with solid TiPt₅ from Alexandria. The heat would be 0.82 eV on Pt, in the growth that favours each. So those differences needn't be site preferences. The Si prefers the site of Ti to that of Pt by 2.11 eV where the host is grown poorest in Ti, and the site of Pt to that of Ti by 0.09 eV where it is poorest in Pt. At saturation the heat on Ti is 1.59 eV, with chemical potentials, counted from the elements at 0 K, of −2.33 eV for Si and −3.20 eV for Ti, in equilibrium with solid TiPt₅ from Alexandria and solid TiPt₅Si (structure by analogy). That heat depends on how stable solid TiPt₅ and solid TiPt₅Si really are, for which only a predicted structure was used. The higher the heat at saturation, the less dissolves.", "With the Si on Ti, relaxing moves the nearest atoms: 12 Pt by 0.01 Å outwards. The Si stays on the site, and as nearest neighbours has 12 Pt at 2.78 Å. By the cell's stress and the host's bulk modulus, each atom of Si would shrink the crystal by 1.7 Å³, or 11% of a mean atom's volume. This state has no moments, and no run started with one on the solute.", "On Pt the Si would change the volume by −1.4 Å³, and has 8 Pt at 2.69 Å and 4 Ti at 2.87 Å.", "Its binding energy with a vacancy of Ti at 3.92 Å is 0.10 eV, so they attract. There the Si, which is on Ti, moves 0.48 Å towards the empty site. That is counted from the solute and the vacancy in cells of their own, with every cell corrected for its strain. A lone vacancy takes −0.57 eV on Ti and 1.74 eV on Pt, in the growth for which the heat of solution is given.", "With a vacancy of Pt at 2.77 Å, the Si moves over half way into the empty site, and the cell lies 1.44 eV under the two apart. That can part into other defects than those two, so it isn't counted as a binding, though it may be bound.", "No site between the atoms was calculated. Each cell was relaxed again after the Si, or a lone vacancy's neighbour, had been pushed 0.3 Å off its place, so that no symmetry could hold it. That gained no more than 0.02 eV. A lower form may still have been missed. Zero-point motion and the entropy of vibrations are left out."]}, "run_times": {"this_property": ["Choice of a supercell: 4 s on 16 vCPUs (AMD EPYC).", "r²SCAN single point (4 atoms, 2,592 k-points): 34 s on 4 vCPUs (Intel Xeon Platinum 8259CL).", "r²SCAN single point, 2 runs (4 atoms, 2,592 k-points): 26 to 60 s each on 4 vCPUs (Intel Xeon).", "r²SCAN single point, 12 runs: from 33 s (48 atoms, 3×3×3 k-mesh, spin-polarised) to 4.3 min (47 atoms, 6×6×6 k-mesh) on 16 vCPUs (AMD EPYC), summing to 25 min.", "r²SCAN relaxation in a fixed cell, 18 runs (3×3×3 k-mesh): from 22 s (48 atoms, 4 steps) to 3.9 min (47 atoms, 16 steps) on 16 vCPUs (AMD EPYC), summing to 18 min.", "Together these used 12 vCPU-hours.", "Its runs, timed or not, include those on the perfect crystal, but not any shared ones behind its elements' energies and its competing phases."]}}